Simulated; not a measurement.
{"formula": "ZnCoO3", "space_group": "P-1", "property": "refractive index and optical absorption", "method": {"name": "r²SCAN+U by independent particles, moved to HSE06's gap, without excitons, local fields, phonons or spin–orbit coupling", "program": "dft", "known_error": "We have no test on magnets, and in our tests on 54 other crystals with direct gaps over 1.2 eV, it missed the refractive index measured below the gap by 3% on average."}, "notes": ["In a magnet one shift for all transitions is crude, and those within an ion's own shell, which colour many such crystals, are missing.", "The onsets share the error of HSE06's gap. In our tests on 44 magnetic insulators of 3d metals, HSE06 missed the measured gap, mostly an edge of absorption, by 0.7 eV on average, and was usually too wide.", "Coordinates of k are in the reciprocal axes of the conventional cell.", "The remaining notes are on the crystal's structure and ground state.", "In our tests on oxides, the gap in r²SCAN with a U missed measured ones by 0.5 eV on average, and was about as often too wide as too narrow.", "r²SCAN+U can choose the wrong magnetic order, or give one to a crystal that really has none.", "With a U, an order of the d orbitals can distort a crystal far more than it really does."], "values": {"refractive_index_at_long_wavelengths": 2.76, "electronic_permittivity": 7.64, "refractive_index_at_589_nm": 3.14, "refractive_index_at_589_nm_by_polarisation": {"at 20° from c": 2.9, "at 61° from b": 3.19, "at 23° from a": 3.31}, "birefringence_at_long_wavelengths": 0.307, "birefringence_at_589_nm": 0.403, "abbe_number": null, "onset_of_direct_absorption_at_1_per_μm_eV": 2.45, "onset_above_band_gap_eV": 0.04, "onset_of_direct_absorption_at_10_per_μm_eV": 2.75, "direct_absorption_at_589_nm_per_μm": 0, "efficiency_of_an_ideal_solar_cell_0.5_μm_thick_by_direct_absorption_percent": 13.1}, "structure": {"cell": {"a": 4.873, "b": 4.875, "c": 5.323, "alpha": 91.77, "beta": 116, "gamma": 118.99}, "sites": [["Zn", "2i", 0.2425, 0.3686, 0.1], ["Co", "2i", 0.185, 0.8363, 0.5186], ["O", "2i", 0.0152, 0.5598, 0.7341], ["O", "2i", 0.2704, 0.2148, 0.7295], ["O", "2i", 0.3455, 0.054, 0.2748]], "relaxed_in": "r²SCAN+U (U = 2.3 eV on Co)", "starting_structure": "a calculated one from the Materials Project"}, "ground_state": {"method": "r²SCAN+U", "program": "dft", "energy_above_hull_meV_per_atom": 142, "magnetic_order": "antiferromagnetic"}, "notes_on_the_results": {"notes": ["Every transition is moved up by 1.18 eV, which makes the least direct gap 2.45 eV, as in HSE06. The band gap in HSE06 is 2.42 eV, and without phonons nothing is absorbed between the two.", "The transition across r²SCAN+U's least direct gap, at a point near k = (−0.49, 0.55, 0.21), is weak: its Kane energy 2|p|²/m is 0.14 eV, as a mean over polarisations. No transition at that point up to 3.0 eV higher has a mean Kane energy of 1 eV.", "Some polarisation reaches 1 per μm at 2.45 eV, and at 2.57 eV all of them do, a spread of 0.12 eV. The first polarisation lies at 40° from c and the last at 34° from b, 89° apart.", "Up to 9 eV, the mean ε₂, smoothed by 0.1 eV, has a peak of 12 at 3.6 eV.", "The mean index rises by 0.5578 from 656 to 486 nm, for an Abbe number of 3.8, which doesn't count, since the crystal absorbs at or near those wavelengths.", "Sunlight (AM1.5G) offers 7.3 mA/cm² above the band gap of 2.42 eV, of which a film 500 nm thick on a mirror, with no reflection at its front, absorbs 6.7. With only the radiative loss of a perfect absorber with that gap, a film's efficiency would be 13.1%.", "The remaining notes are on the crystal's structure and ground state.", "The crystal's relaxation began in space group R-3 with 10 atoms in the primitive cell, and didn't keep that symmetry."]}, "run_times": {"this_property": ["HSE06 single point with band energies (10 atoms, 100 k-points, bands at 11 k-points, spin-polarised): 66 s on 16 vCPUs (AMD EPYC).", "r²SCAN+U single point with independent-particle optics (10 atoms, 448 k-points, 82 bands, k·p interpolation between the k-points, spin-polarised): 88 s on 16 vCPUs (AMD EPYC).", "r²SCAN+U single point with independent-particle optics (10 atoms, 448 k-points, 1 k-point for the optics, 23 empty bands, spin-polarised): 1.9 min on 16 vCPUs (AMD EPYC).", "Together these used 71 vCPU-minutes."]}}